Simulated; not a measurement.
{"formula": "Sc2Si", "space_group": "P-62m", "property": "orbital make-up of the electronic states", "method": {"name": "r²SCAN, with Löwdin's projections of the states", "program": "our DFT code", "known_error": "In our tests on 61 crystals, our DFT code and VASP agreed within 0.05 eV on a centre and 1 point on a share nine times in ten, but another choice of orbitals often changes a share by 10 to 60% of itself, and typically moves a centre by 0.1 eV, or by 0.3 for an early metal's d and 0.7 for a metal's p."}, "notes": ["Our DFT code projects the states on free atoms' orbitals, made orthogonal by Löwdin's method, and our own script averages over energy, so counts and shares are approximate.", "A shell's centre is the mean energy of the middle 80% of its filled states, over all its element's atoms, and its marks are the means around their 10% and 90% points. Its count includes its share of the bonds, so a formally empty shell has one too.", "Energies are from the Fermi level, and states are counted down to −17 eV. A shell may have gaps between its marks, so its centre is a mean and needn't be a level. Weight in a distant band can pull a mark far out, and the centre too.", "Densities of states are of both spins, and are converged to about 5%, except beside narrow peaks and in dips. Those at the Fermi level are averaged over about 0.1 eV, so beside a steep edge they take in its tail.", "The rest of the states lies in shells that aren't named, such as most elements' outer s, or in no orbital, as between the atoms. Most metals' empty p shells aren't projected on, so their neighbours' counts and shares take in part of that weight.", "The d shell of Sc is wide enough to take in part of the neighbours' states, so its weight in the filled states and at the Fermi level can be too high.", "The remaining notes are on the crystal's structure and ground state.", "r²SCAN can give a metal moments that are too large, or that the real one lacks, and can choose the wrong order."], "values": {"filled_shells": {"Sc 3d": {"electrons_per_atom": 1.9, "centre_eV": -1.64, "lower_mark_eV": -4.8, "upper_mark_eV": -0.3}, "Si 3p": {"electrons_per_atom": 3.5, "centre_eV": -2.45, "lower_mark_eV": -4.0, "upper_mark_eV": -1.3}}, "states_at_the_fermi_level_per_eV_per_atom": 0.5, "mean_states_per_eV_per_atom_in_ranges_from_the_fermi_level": {"−1.5 to 0 eV": 0.58, "−0.3 to 0 eV": 0.44, "0 to 0.3 eV": 0.74, "0 to 1.5 eV": 0.87}, "shares_at_the_fermi_level_percent": {"Sc 3d": 82, "Si 3p": 9, "the rest": 9}, "states_at_the_fermi_level_per_eV_per_atom_of_its_element": {"Sc 3d": 0.61, "Si 3p": 0.13}}, "structure": {"cell": {"a": 7.306, "c": 3.959}, "sites": [["Sc", "3f", 0.4098, 0, 0], ["Sc", "3g", 0.7452, 0, 0.5], ["Si", "1a", 0, 0, 0], ["Si", "2d", "1/3", "2/3", 0.5]], "relaxed_in": "r²SCAN", "starting_structure": "a calculated one from the Open Quantum Materials Database"}, "ground_state": {"method": "r²SCAN", "program": "our DFT code", "energy_above_hull_meV_per_atom": 34, "magnetic_order": "ferromagnetic"}, "notes_on_the_results": {"notes": ["Within 1.5 eV of the Fermi level the density of states, per eV and atom and averaged over about 0.1 eV, is highest (1.35) at +1.00 eV. It stays above half of that from +0.12 to +1.28 eV. Within 1.5 eV of the Fermi level it is lowest (0.43) at −0.15 eV."]}, "run_times": {"this_property": ["Our DFT code, r²SCAN single point with density of states (9 atoms, 324 k-points, 2,057-point k-mesh for the density of states, spin-polarised): 1.8 min on 16 vCPUs (AMD EPYC)."]}}